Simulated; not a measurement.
{"film": "Rh", "face": "Rh(111)", "precursor": "RhCp(CO)2", "co_reactants": ["HCHO"], "abbreviations": {"CpH": "cyclopentadiene, C5H6", "Cp": "cyclopentadienyl, C5H5"}, "about": "A calculated cycle of thermal atomic layer deposition (ALD), in growth on one face of the film itself, so it says nothing of nucleation on another material. Its values are calculated, and use a measurement only where they say so. The precursor and the process may never have been tried, and volatility wasn't calculated. * marks an adsorbed species, (g) a gas and (s) a solid. Formulas show which atoms are joined, and no multiple bonds.", "caveat": "In rev-vdW-DF2's tests of this slab with Cl, CO and an adatom, a finer k-mesh than the energies' moved an energy of adsorption by up to 0.01 eV (0.6%), a wider cell (where the site was the same) by 0.04 eV (2.1%), and more held layers by 0.06 eV (3.0%), where the percentages are of those energies' mean size. The clean slab has no moment in rev-vdW-DF2, but r²SCAN+rVV10 has a magnetic state that is 3 meV an atom lower, which isn't used.", "series": ["Thermal ALD on Rh(111) with HCHO, in which the metal's precursor changes", "Thermal ALD on Rh(111) from RhCp(CO)2, in which the co-reactant changes", "Thermal ALD from RhCp(CO)2 and HCHO, in which the film or its face changes"], "conditions": "RhCp(CO)2 at 10 Pa for 2 s, then HCHO at 100 Pa for 10 s, each followed by 5 s in vacuum.", "method": {"slab": "The slab was cut from the crystal at rev-vdW-DF2's lattice (a = 3.811 Å), and is 6.6 Å thick, with its lowest 50% of atoms held.", "dft": "Plane-wave PAW DFT in our DFT code. Each adsorbed fragment and each step was calculated alone on a slab about 11 to 14 Å wide. Learned potentials proposed poses and paths, and rev-vdW-DF2 gave the structures and the adsorbates' harmonic vibrations. r²SCAN+rVV10, optB88-vdW and RPBE are single points on those. optB88-vdW is close kin to rev-vdW-DF2, so their agreement shows little. RPBE has no dispersion, and can leave a molecule unbound on those structures, which acts as a false barrier to its landing, so its kinetics means little for bulky precursors.", "network": "The steps were listed by rule: the loss of each ligand, the scissions of small fragments, chosen transfers of H and of ligands, and the ways to volatile products. A step outside that list may be faster. A metal complex or silane that any of our cycles doses is taken only in the pose in which it lands, even where a step makes it on the face. Some have a form that is lower by 0.2 to about 2 eV, so such a step can be far too slow. A larger ligand breaks down only by the one or two routes that a rough search with the learned potential PET-MAD found easiest, and takes H in one order. That choice matters: for one Ru precursor, adding other cycles' carbon fragments cut the growth 7 to 600 times, and the precursor's own deposition thousands of times.", "rates": "Harmonic transition-state theory, on the adsorbates' own modes less a saddle's lowest, with those under 50 cm⁻¹ raised to that, and ideal gases with their full entropy. There's no tunnelling, and equivalent paths count once. Diffusion and a molecule's landing in its adsorbed state are assumed to have no barrier. An atom joins or leaves a solid, with no barrier, as a bare adatom. On a flat face a lone one usually lies well above the solid, so the last ligand may leave more easily at a real step or island. A metal atom can also do so with one of the face's O, as at a kink, and in a further run with one halogen. Either can give etching, which may or may not be real. Where DFT's layers of a compound film's own elements, or of Al or Zn, gather into islands, atoms also pass straight between those and the solids, which can speed etching as well as growth, though a step's values are a lone adatom's. Other atoms first have to leave theirs.", "simulation": "Our own mean-field rate equations, with 15 sites a nm² and nothing fitted to measurements, ran from the clean face for up to 100 cycles. Residues can go on building up for thousands, so even a growth that isn't marked as still changing may later fall, or stop. By-products never return, one with a metal, Si or B but no C or H leaves no faster than its vapour pressure in that functional allows (where it isn't also a reactant, and the calculated solids and 100 Pa of O2 can make it up; RPBE's is often many powers of ten above the others', and can give false etching), and the face keeps its structure. In a cycle, residues stay on top and block the face, and a solid that their chemical potentials favour is only noted. The precursor was also run by itself, on the steps that all its cycles on this face share, and once more with its metal's carbides, nitrides, oxides and phosphides free to grow and one atomic layer of the film within reach. Any carbon of its own can also become graphite, with no barrier, in a third such run, and in no other. In those three its own O, and its N except on a nitride, are crowded as its other fragments are. No other solid has a surface of its own, so the model can miss the growth of an oxide that ends a real window. The cycles ended sooner only where they repeated exactly, or were very slow to integrate. Any others are marked as still changing if their deposit varied by over 5% plus 0.005 atoms a nm² in the last 30, unless they swing. A swing's mean can depend on the time steps. Bare foreign adatoms that are under 1e-20 a site name no solid, unless the face also holds islands of them, or bare carbon chains.", "crowding": "A fragment's binding weakens as in DFT's layers of it, or of one with the same two or more atoms other than H, and steeply beyond the densest, which a small cell can make too sharp for a large ligand. Any other, and NH3, is raised by the layer's spreading pressure times its van der Waals footprint, and if it's volatile by at most its binding. Any attraction in DFT's layers is left out, unless single atoms gather into islands. A gas with a calculated vapour pressure counts as volatile above 1e-4 Pa, a sharp switch that can itself start or stop the growth. Only this cycle's own layers lend their curves, so another cycle on this face may crowd the same fragment differently. A molecule that may lie on top of the layer takes almost no room, so one that evaporates slowly can pile up past a layer. A metal complex's saddle is raised as its reactants are, and any other by the mean of its two sides. There are no hydrogen bonds between unlike species, so NH3 and H2O are hindered too much. In 5678 of our rev-vdW-DF2 calculations of a fragment or a saddle in a layer of another, made after this rule was chosen, the mean rise was 0.52 eV, and 0.80 eV by this rule, whose mean error was 0.50 eV (77% of the rises' mean size). 40% of those layers were of O, CO, Cl or F, and 75% on pure metals. A full layer can jam, since a step's products need their whole size in it, which can give a false lack of growth. Growth can be very sensitive to those sizes: making one residue 7% smaller cut one cycle's a hundredfold, and giving fragments that differ only in H their own sizes, in place of one, moved some onsets by over 200 K, in several functionals alike. The model also assumes that H crowds only H, that bare metal atoms crowd only each other, that a co-reactant's own O, N, halogen, Si, B, Al or Zn species crowd only each other (but for O beside a halide or oxide precursor), and that all the rest crowd each other. In DFT's layers those groups do crowd each other. The assumption stands in for a real layer's defects and for reactions on top of it, so the groups' amounts can add up to more than a real face holds. One further run has a single group. Where a layer was calculated in two cells, and its lone fragment binds more strongly in the wider one than in the narrower, that gain counts as part of the crowding here, also for the fragments that take its curve, and so isn't in the printed steps."}, "checks_against_measurements": ["This model missed our pass mark against published processes (70% of each outcome right, and temperatures within 50 K, better than guessing their median and 75% in order). So did an earlier version, whose cases guided its changes. It ran at its own doses, on flat faces, and is fitted to no case, but wasn't built blind to any. Growth counted, self-limited or not, at any temperature that the paper tried, unless one foreign solid stayed favoured. The figures are rev-vdW-DF2's. Its new cases are too few for a pass. Of 6 processes that grew the metal, it grew it in 3, but all of those are just old cases with one more dose. In 6 that grew an oxide or a nitride, it grew no metal, but nothing else either. For 7 precursors, its temperatures of decomposition were a mean 219 K from the published ones (42% of the absolute temperature; +162 K with its sign), or 120 K (23%; +40 K) if their carbon can become graphite, against 85 K for guessing their median. Many of the published ones are only upper bounds, and one is disputed. On the old cases, which are no test of the changes, it grew the metal in 19 of the 24 that did (RPBE in 4, and rev-vdW-DF2 in 2 if every adsorbate crowds every other), and wrongly in 3 of the 11 that didn't. It was off by 78 K (16%; +58 K) in 18 lowest reported temperatures of growth, against 47 K for guessing, and by 267 K (50%; +255 K) in 8 of decomposition, or 126 K (24%; +37 K) with graphite, against 86 K. Temperatures outside 50 to 650 °C count as those ends, and without graphite 9 of the 15 precursors didn't decompose below 650 °C. Most of the processes that grew the metal burn the ligands of Ru, Rh or Ir, and none confirms the model's growth from a chloride, or of a silicide or an aluminide.", "Against the tabulated enthalpies of 26 whole reactions of 12 precursors (halides, carbonyls and RuO₄), for each molecule of precursor, the mean absolute error was 1.57 eV (47% of the mean size) in rev-vdW-DF2, 1.59 (47%) in r²SCAN+rVV10, 1.94 (57%) in optB88-vdW and 1.76 (52%) in RPBE. Every one was too far uphill in every method, so the methods' spread doesn't show this error. VASP repeated three of them in all but RPBE, and was a further 0.05 to 0.36 eV uphill (2% to 13% of the error). In rev-vdW-DF2, 93 differences between them of over 0.3 eV (5.1 on average) were 15% off, and 95% had the right sign. So rev-vdW-DF2 missed our pass mark (0.5 eV and 15%). For 3 that burn two precursors' ligands, the mean absolute error was 5.53 eV (8.9% of the mean size) in rev-vdW-DF2, 4.46 (7.1%) in r²SCAN+rVV10, 5.67 (9.1%) in optB88-vdW and 4.88 (7.8%) in RPBE. So rev-vdW-DF2 missed our pass mark (the same).", "Against 15 barriers of small molecules on Ru, Rh, Ir and NiAl, derived from measurements (three are those of functionals that match molecular beams, one of them RPBE), the mean absolute error was 0.41 eV (46% of the mean size) in rev-vdW-DF2, 0.50 (55%) in r²SCAN+rVV10, 0.35 (39%) in optB88-vdW and 0.16 (18%) in RPBE. On average rev-vdW-DF2 put the 7 from the gas 0.56 eV (77%) too low, the 5 splittings on the surface 0.29 eV (31%) too low and the 3 recombinations 0.28 eV (22%) too high. In rev-vdW-DF2, 29 differences between them of over 0.2 eV (0.87 on average) were 58% off, and 86% had the right sign. So rev-vdW-DF2 missed our pass mark (0.2 eV and 25%, with differences under 50% off and 85% right in sign). RPBE met it. Trends between faces are barely tested. No measured case had a halogen, a precursor or a large ligand, or was on Mo or a silicide.", "Against 9 binding energies of H, O and small molecules on Ru, Rh and Ir, derived from measurements, the mean absolute error was 0.33 eV (29% of the mean size) in rev-vdW-DF2, 0.49 (43%) in r²SCAN+rVV10, 0.33 (29%) in optB88-vdW and 0.29 (25%) in RPBE. In rev-vdW-DF2, all of them were too strong. RPBE's error is mostly that of NH₃ and two alkanes, which it binds too weakly or not at all. In rev-vdW-DF2, 7 differences between them of over 0.2 eV (0.61 on average) were 25% off, and 100% had the right sign. So rev-vdW-DF2 missed our pass mark (0.2 eV and 25%, with differences under 50% off and 85% right in sign). Trends between faces are barely tested. No measured case had a halogen, a precursor or a large ligand, or was on Mo or a compound."], "this_network": {"fragments": 66, "steps": {"with a saddle": 94, "with an estimated top": 2}, "layers": 12}, "how_steps_are_given": "Each functional's list is the reaction energy and the barrier (electronic, in eV), and log10 of the rate constant per second at 200, 300 and 400 °C. All are for the bare face, and count from reactants that lie apart, so crowding changes them. A rate is the constant times each reactant's coverage, and a landing's is for one site at its dose's pressure. The bonds and the prefactor are rev-vdW-DF2's, and the prefactor goes with the electronic barrier at 300 °C. The lists of fastest steps rank only scissions, chosen transfers and desorption, and not additions or most other reverse steps, which may be faster.", "cycle": {"simulation": "rev-vdW-DF2's at 625 °C", "outcome": "self-limited growth, with solid C favoured", "its last cycle's balance for each Rh atom, to two figures, without traces but with side reactions, which an endless supply of gas can make huge": "RhCp(CO)2(g) + 7.5e+06 HCHO(g) → Rh(s) + 0.089 C2H4(g) + 65 CO2(g) + 36 C2H2(g) + 7.5e+06 CO(g) + 7.5e+06 H2(g) + 0.21 CH4(g) + 2.3 H2O(g)", "route": "One closed route along that cycle's net flows, for one unit of Rh. Others run beside it, so its net reaction needn't be the balance. On balance this route takes up no HCHO.", "net": {"reaction": "RhCp(CO)2(g) → Rh(s) + 5/2 C2H2(g) + 2 CO(g)", "electronic energy, and free energy at 200, 300 and 400 °C with each gas at 1 bar, in eV": {"rev-vdW-DF2": [6.61, 3.69, 3.15, 2.61], "r²SCAN+rVV10": [6.97, 4.06, 3.51, 2.97], "optB88-vdW": [6.37, 3.45, 2.91, 2.36], "RPBE": [6.19, 3.27, 2.73, 2.19]}, "agreement": "The functionals agree on the sign at 300 °C, where they differ by up to 0.78 eV, or 25% of its mean size.", "by_other_methods": {"about": "Enthalpy at 298 K, partly from measurement. The gases and the solid's free atoms are in each method, in Gaussians, with rev-vdW-DF2's vibrations. The atoms condense by their elements' measured enthalpies of sublimation (CRC Handbook, 2000), and a compound forms from its elements in rev-vdW-DF2. It has no spin–orbit coupling, whose lowering of a heavy atom would put deposition further downhill. No rate or simulation uses it. Against the tabulated enthalpies of 12 reductions of gaseous halides and oxides by H₂, the mean absolute error was 0.46 eV (20% of the mean size) in ωB97M-V, 0.55 (23%) in ωB97M(2) and 0.35 (15%) in CCSD(T). So ωB97M-V missed our pass mark (0.5 eV and 15%). On the 26 reactions by which the slabs' methods were checked, the mean absolute error was 0.72 eV (21% of the mean size) in ωB97M-V, 0.85 (25%) in ωB97M(2) and 0.32 (9.4%) in CCSD(T). On the 3 that burn ligands, the mean absolute error was 1.68 eV (2.7% of the mean size) in ωB97M-V, 1.68 (2.7%) in ωB97M(2) and 0.32 (2.1%) in CCSD(T) (on the 1 that gave a value). No scored case had Rh or Ir.", "enthalpy_at_25_°C_eV": {"CCSD(T)": 5.28, "ωB97M-V": 5.01, "ωB97M(2)": 5.7}}}, "doses": [{"dose": "RhCp(CO)2", "sum": "RhCp(CO)2(g) + C2* → Rh(s) + CCHCHC* + 3/2 C2H2(g) + 2 CO(g)", "steps": [{"step": "RhCp(CO)2(g) → RhCp(CO)2*", "rev-vdW-DF2": [-3.17, 0.0, 3.7, 3.7, 3.7], "r²SCAN+rVV10": [-3.64, 0.0, 3.7, 3.7, 3.7], "optB88-vdW": [-3.18, 0.0, 3.7, 3.7, 3.7], "RPBE": [-1.42, 0.0, 3.7, 3.7, 3.7]}, {"step": "RhCp(CO)2* → Rh(cyclo[CCHCHCHCH])(CO)2* + H*", "rev-vdW-DF2": [-0.88, 0.53, 8.7, 9.4, 9.8], "r²SCAN+rVV10": [-1.12, 0.44, 9.7, 10.2, 10.5], "optB88-vdW": [-0.66, 0.75, 6.4, 7.4, 8.2], "RPBE": [-0.12, 1.17, 2.0, 3.8, 5.1], "bonds_at_the_saddle": "C–H 1.58 Å", "log10_prefactor": 14.0}, {"step": "Rh(cyclo[CCHCHCHCH])(CO)2* → Rh(CO)2* + cyclo[CCHCHCHCH]*", "rev-vdW-DF2": [0.72, 0.72, 5.3, 6.6, 7.5], "r²SCAN+rVV10": [0.74, 0.78, 4.6, 6.0, 7.0], "optB88-vdW": [0.72, 0.72, 5.2, 6.5, 7.4], "RPBE": [0.62, 0.72, 5.3, 6.5, 7.4], "bonds_at_the_saddle": "Rh–C 2.94 Å", "log10_prefactor": 12.9}, {"step": "cyclo[CCHCHCHCH]* → CHCHCHCHC*", "rev-vdW-DF2": [-0.57, 0.85, 4.3, 5.8, 6.9], "r²SCAN+rVV10": [-0.67, 0.87, 4.1, 5.6, 6.7], "optB88-vdW": [-0.51, 0.9, 3.8, 5.4, 6.5], "RPBE": [-0.5, 0.89, 3.9, 5.4, 6.6], "bonds_at_the_saddle": "C–C 1.98 Å", "log10_prefactor": 13.3}, {"step": "CHCHCHCHC* → CCHCHCHC* + H*", "rev-vdW-DF2": [-0.23, 0.39, 10.6, 11.1, 11.6], "r²SCAN+rVV10": [-0.3, 0.35, 11.0, 11.5, 11.9], "optB88-vdW": [-0.21, 0.42, 10.2, 10.8, 11.3], "RPBE": [-0.27, 0.37, 10.8, 11.3, 11.7], "bonds_at_the_saddle": "C–H 1.50 Å", "log10_prefactor": 14.5}, {"step": "CCHCHCHC* → CHCHCHC* + C*", "rev-vdW-DF2": [0.58, 1.68, -4.7, -1.6, 0.5], "r²SCAN+rVV10": [0.44, 1.68, -4.7, -1.7, 0.5], "optB88-vdW": [0.71, 1.69, -4.8, -1.8, 0.4], "RPBE": [0.76, 1.72, -5.2, -2.0, 0.2], "bonds_at_the_saddle": "C–C 2.31 Å", "log10_prefactor": 13.1}, {"step": "Rh(CO)2* → Rh(CO)* + CO*", "rev-vdW-DF2": [0.16, 0.29, 10.0, 10.6, 11.0], "r²SCAN+rVV10": [0.25, 0.35, 9.4, 10.1, 10.5], "optB88-vdW": [0.13, 0.24, 10.6, 11.0, 11.4], "RPBE": [0.0, 0.12, 11.8, 12.0, 12.2], "bonds_at_the_saddle": "Rh–O 3.14 Å", "log10_prefactor": 13.1}, {"step": "CHCHCHC* → CCHCHC* + H*", "rev-vdW-DF2": [-0.25, 0.33, 10.8, 11.2, 11.5], "r²SCAN+rVV10": [-0.31, 0.3, 11.0, 11.4, 11.7], "optB88-vdW": [-0.21, 0.38, 10.2, 10.7, 11.1], "RPBE": [-0.23, 0.36, 10.4, 10.9, 11.3], "bonds_at_the_saddle": "C–H 1.57 Å", "log10_prefactor": 14.1}, {"step": "Rh(CO)* → Rh* + CO*", "rev-vdW-DF2": [0.14, 0.35, 9.2, 9.9, 10.3], "r²SCAN+rVV10": [0.17, 0.31, 9.6, 10.2, 10.6], "optB88-vdW": [0.18, 0.34, 9.3, 9.9, 10.4], "RPBE": [0.25, 0.42, 8.5, 9.3, 9.8], "bonds_at_the_saddle": "Rh–C 2.54 Å", "log10_prefactor": 12.9}, {"step": "CO* → CO(g)", "times": "2", "rev-vdW-DF2": [2.1, 2.1, -5.7, -1.9, 0.7], "r²SCAN+rVV10": [2.3, 2.3, -7.8, -3.7, -0.8], "optB88-vdW": [2.0, 2.0, -4.6, -1.0, 1.5], "RPBE": [1.58, 1.58, -0.2, 2.7, 4.6], "log10_prefactor": 16.6}, {"step": "2 C* → C2*", "times": "1/2", "rev-vdW-DF2": [0.73, 1.74, -5.2, -2.0, 0.2], "r²SCAN+rVV10": [0.9, 1.87, -6.6, -3.1, -0.7], "optB88-vdW": [0.69, 1.71, -4.9, -1.7, 0.5], "RPBE": [0.64, 1.68, -4.6, -1.5, 0.7], "bonds_at_the_saddle": "C–C 2.29 Å", "log10_prefactor": 13.3}, {"step": "C2* + H* → CHC*", "times": "3/2", "rev-vdW-DF2": [-0.56, 0.76, 5.5, 6.9, 7.9], "r²SCAN+rVV10": [-0.49, 0.82, 4.8, 6.4, 7.4], "optB88-vdW": [-0.6, 0.76, 5.5, 6.9, 7.9], "RPBE": [-0.59, 0.76, 5.5, 6.9, 7.9], "bonds_at_the_saddle": "C–H 1.63 Å", "log10_prefactor": 13.6}, {"step": "CHC* + H* → C2H2*", "times": "3/2", "rev-vdW-DF2": [-0.27, 0.7, 6.0, 7.3, 8.3], "r²SCAN+rVV10": [-0.17, 0.75, 5.4, 6.8, 7.8], "optB88-vdW": [-0.4, 0.7, 6.0, 7.3, 8.3], "RPBE": [-0.39, 0.7, 6.0, 7.3, 8.2], "bonds_at_the_saddle": "C–H 1.61 Å", "log10_prefactor": 13.5}, {"step": "C2H2* → C2H2(g)", "times": "3/2", "rev-vdW-DF2": [2.86, 2.86, -13.0, -7.8, -4.2], "r²SCAN+rVV10": [3.15, 3.15, -16.1, -10.4, -6.4], "optB88-vdW": [2.71, 2.71, -11.5, -6.6, -3.1], "RPBE": [2.1, 2.1, -5.0, -1.2, 1.5], "log10_prefactor": 17.3}, {"step": "Rh* → Rh(s)", "reaction_energy_eV": {"rev-vdW-DF2": -1.55, "r²SCAN+rVV10": -1.62, "optB88-vdW": -1.47, "RPBE": -1.36}}]}, {"dose": "HCHO", "sum": "CCHCHC* → C2H2(g) + C2*", "steps": [{"step": "CCHCHC* → CHCHC* + C*", "rev-vdW-DF2": [0.54, 1.53, -2.7, 0.0, 2.0], "r²SCAN+rVV10": [0.39, 1.54, -2.8, 0.0, 1.9], "optB88-vdW": [0.56, 1.56, -3.1, -0.3, 1.7], "RPBE": [0.59, 1.58, -3.3, -0.4, 1.6], "bonds_at_the_saddle": "C–C 2.08 Å", "log10_prefactor": 13.5}, {"step": "CHCHC* → CHC* + CH*", "rev-vdW-DF2": [-0.07, 1.14, 2.0, 4.1, 5.5], "r²SCAN+rVV10": [-0.16, 1.19, 1.5, 3.6, 5.1], "optB88-vdW": [0.0, 1.17, 1.7, 3.8, 5.2], "RPBE": [-0.01, 1.18, 1.6, 3.7, 5.2], "bonds_at_the_saddle": "C–C 2.00 Å", "log10_prefactor": 14.1}, {"step": "CH* → C* + H*", "rev-vdW-DF2": [0.28, 1.03, 3.5, 5.2, 6.4], "r²SCAN+rVV10": [0.17, 0.98, 3.9, 5.6, 6.8], "optB88-vdW": [0.35, 1.09, 2.8, 4.6, 5.9], "RPBE": [0.37, 1.1, 2.7, 4.5, 5.9], "bonds_at_the_saddle": "C–H 1.61 Å", "log10_prefactor": 14.2}, {"step": "CHC* + H* → C2H2*", "values": "as above"}, {"step": "C2H2* → C2H2(g)", "values": "as above"}, {"step": "2 C* → C2*", "values": "as above"}]}]}, "competing_reactions": {"fastest_steps_of_each_reactant_and_ligand": {"RhCp(CO)2*": [{"step": "RhCp(CO)2* → RhCp(CO)* + CO*", "rev-vdW-DF2": [-0.6, 0.05, 12.2, 12.3, 12.4], "r²SCAN+rVV10": [-0.75, 0.04, 12.3, 12.4, 12.5], "optB88-vdW": [-0.46, 0.05, 12.2, 12.3, 12.4], "RPBE": [-0.03, 0.03, 12.4, 12.5, 12.5], "bonds_at_the_saddle": "Rh–C 2.53 Å", "log10_prefactor": 12.8}, {"step": "RhCp(CO)2* → Rh(cyclo[CCHCHCHCH])(CO)2* + H*", "values": "as above"}, {"step": "RhCp(CO)2* → Rh(CO)2* + (Cp)*", "note": "Its top is the highest of several saddles.", "rev-vdW-DF2": [-0.84, 0.44, 8.4, 9.1, 9.6], "r²SCAN+rVV10": [-1.05, 0.42, 8.6, 9.3, 9.8], "optB88-vdW": [-0.68, 0.44, 8.4, 9.2, 9.7], "RPBE": [-0.24, 0.63, 6.4, 7.5, 8.2], "bonds_at_the_saddle": "Rh–C 2.20 Å", "log10_prefactor": 13.0}, {"step": "RhCp(CO)2* → RhCp(CO)2(g)", "rev-vdW-DF2": [3.17, 3.17, -15.2, -9.4, -5.4], "r²SCAN+rVV10": [3.64, 3.64, -20.1, -13.5, -8.9], "optB88-vdW": [3.18, 3.18, -15.2, -9.4, -5.4], "RPBE": [1.42, 1.42, 3.6, 6.1, 7.8], "log10_prefactor": 18.5}], "HCHO*": [{"step": "HCHO* → HCO* + H*", "rev-vdW-DF2": [-0.52, 0.13, 13.0, 13.0, 13.1], "r²SCAN+rVV10": [-0.57, 0.11, 13.0, 13.1, 13.1], "optB88-vdW": [-0.43, 0.22, 12.1, 12.3, 12.5], "RPBE": [-0.49, 0.14, 13.0, 13.0, 13.1], "bonds_at_the_saddle": "C–H 1.40 Å", "log10_prefactor": 14.2}, {"step": "HCHO* → HCHO(g)", "rev-vdW-DF2": [1.13, 1.13, 6.0, 7.9, 9.3], "r²SCAN+rVV10": [1.4, 1.4, 3.2, 5.6, 7.3], "optB88-vdW": [1.11, 1.11, 6.2, 8.1, 9.4], "RPBE": [0.34, 0.34, 13.0, 13.1, 13.1], "log10_prefactor": 17.9}, {"step": "HCHO* → CH2* + O*", "rev-vdW-DF2": [-0.33, 1.1, 2.1, 4.1, 5.5], "r²SCAN+rVV10": [-0.43, 1.14, 1.7, 3.7, 5.2], "optB88-vdW": [-0.24, 1.08, 2.3, 4.2, 5.6], "RPBE": [-0.23, 1.13, 1.8, 3.9, 5.3], "bonds_at_the_saddle": "C–O 2.04 Å", "log10_prefactor": 13.8}], "(Cp)*": [{"step": "(Cp)* → cyclo[CCHCHCHCH]* + H*", "rev-vdW-DF2": [0.69, 1.13, 2.8, 4.7, 6.0], "r²SCAN+rVV10": [0.66, 1.16, 2.6, 4.5, 5.9], "optB88-vdW": [0.74, 1.19, 2.3, 4.2, 5.6], "RPBE": [0.74, 1.19, 2.3, 4.2, 5.6], "bonds_at_the_saddle": "C–H 1.71 Å", "log10_prefactor": 14.7}, {"step": "(Cp)* → CHCHCHCHCH*", "rev-vdW-DF2": [0.36, 1.14, 1.6, 3.6, 5.0], "r²SCAN+rVV10": [0.31, 1.17, 1.3, 3.3, 4.8], "optB88-vdW": [0.44, 1.2, 0.9, 3.0, 4.5], "RPBE": [0.47, 1.23, 0.6, 2.8, 4.3], "bonds_at_the_saddle": "C–C 1.99 Å", "log10_prefactor": 13.6}], "CO*": [{"step": "CO* → CO(g)", "values": "as above"}, {"step": "CO* → C* + O*", "rev-vdW-DF2": [0.96, 2.8, -16.9, -11.8, -8.2], "r²SCAN+rVV10": [0.79, 2.83, -17.2, -12.1, -8.4], "optB88-vdW": [1.0, 2.84, -17.4, -12.2, -8.5], "RPBE": [1.24, 3.04, -19.5, -13.9, -10.0], "bonds_at_the_saddle": "C–O 1.86 Å", "log10_prefactor": 12.8}]}, "the_precursor_alone": {"about": "One dose and purge of the precursor on the clean face at 400 °C, in rev-vdW-DF2's simulation.", "gases_given_off_less_taken_up_per_nm2": {"CO(g)": 8.8, "RhCp(CO)2(g)": -4.4, "H2(g)": 3.8, "CpH(g)": 0.42, "C2H2(g)": 0.018}, "left_on_each_nm2": {"CCHCHCHC*": 3.7, "CCHCHC*": 0.29}, "one_of_its_routes": "RhCp(CO)2(g) → Rh(s) + CCHCHCHC* + 2 CO(g) + H2(g)", "steps": [{"step": "RhCp(CO)2(g) → RhCp(CO)2*", "values": "as above"}, {"step": "RhCp(CO)2* → RhCp(CO)* + CO*", "values": "as above"}, {"step": "RhCp(CO)* → Rh(Cp)* + CO*", "rev-vdW-DF2": [0.0, 0.23, 10.4, 11.0, 11.4], "r²SCAN+rVV10": [0.11, 0.31, 9.5, 10.3, 10.8], "optB88-vdW": [-0.04, 0.14, 11.4, 11.8, 12.1], "RPBE": [-0.66, 0.0, 13.0, 13.1, 13.1], "bonds_at_the_saddle": "Rh–C 2.68 Å", "log10_prefactor": 13.0}, {"step": "Rh(Cp)* → Rh* + (Cp)*", "note": "Its top is the highest of several saddles.", "rev-vdW-DF2": [0.07, 0.71, 4.7, 5.9, 6.7], "r²SCAN+rVV10": [0.01, 0.66, 5.2, 6.3, 7.1], "optB88-vdW": [0.13, 0.76, 4.1, 5.4, 6.3], "RPBE": [0.69, 1.3, -1.6, 0.7, 2.3], "bonds_at_the_saddle": "Rh–C 2.08 Å", "log10_prefactor": 12.1}, {"step": "(Cp)* → cyclo[CCHCHCHCH]* + H*", "values": "as above"}, {"step": "cyclo[CCHCHCHCH]* → CHCHCHCHC*", "values": "as above"}, {"step": "CHCHCHCHC* → CCHCHCHC* + H*", "values": "as above"}, {"step": "CO* → CO(g)", "times": "2", "values": "as above"}, {"step": "2 H* → H2*, with no saddle by assumption", "note": "Many starts of H2* fell apart as they relaxed on the learned potential PET-MAD, so the simulation lets it split and rejoin with no saddle, beside any path that has one. DFT didn't test that.", "reaction_energy_eV": {"rev-vdW-DF2": 0.57, "r²SCAN+rVV10": 0.62, "optB88-vdW": 0.53, "RPBE": 0.53}}, {"step": "H2* → H2(g)", "rev-vdW-DF2": [0.47, 0.47, 9.4, 10.2, 10.7], "r²SCAN+rVV10": [0.65, 0.65, 7.4, 8.6, 9.3], "optB88-vdW": [0.39, 0.39, 10.3, 10.9, 11.3], "RPBE": [0.22, 0.22, 12.0, 12.3, 12.6], "log10_prefactor": 14.3}, {"step": "Rh* → Rh(s)", "values": "as above"}]}, "by_thermodynamics": {"about": "Each reactant's most favourable overall reaction by itself or with the film, whatever its rate, among the calculated solids and this network's gases, by rev-vdW-DF2's free energy at 300 °C.", "RhCp(CO)2": {"reaction": "RhCp(CO)2(g) → Rh(s) + 19/4 C(s) + CO2(g) + 5/4 CH4(g)", "electronic energy, and free energy at 200, 300 and 400 °C with each gas at 1 bar, in eV": {"rev-vdW-DF2": [-3.49, -3.92, -4.01, -4.08], "r²SCAN+rVV10": [-3.61, -4.04, -4.12, -4.2], "optB88-vdW": [-3.52, -3.95, -4.04, -4.11], "RPBE": [-2.49, -2.91, -3.0, -3.07]}, "agreement": "The functionals agree on the sign at 300 °C, where they differ by up to 1.12 eV, or 30% of its mean size."}, "HCHO": {"reaction": "HCHO(g) → 1/2 CO2(g) + 1/2 CH4(g)", "electronic energy, and free energy at 200, 300 and 400 °C with each gas at 1 bar, in eV": {"rev-vdW-DF2": [-1.35, -1.21, -1.19, -1.17], "r²SCAN+rVV10": [-1.45, -1.31, -1.29, -1.28], "optB88-vdW": [-1.33, -1.19, -1.17, -1.15], "RPBE": [-1.36, -1.22, -1.21, -1.19]}, "agreement": "The functionals agree on the sign at 300 °C, where they differ by up to 0.12 eV, or 10% of its mean size."}}, "decomposition_in_the_gas": {"method": "Single points in Gaussian bases in our DFT code, on PBE0-D3(BJ) structures, for the single steps that a search with the learned potential OrbMol-v2 found likeliest. Saddles have transition-state theory's rates, and bonds that break without one a ceiling, from rejoining at every collision. The rates are for 10 Pa of the vapour in 100 Pa of N2, and are forward ones alone, so less is lost where the products rejoin. Surfaces, chains and routes of several steps aren't counted, and can be far faster. Against 5 measured rates of silanes' and aluminium alkyls' eliminations at high pressure, the rates were off by a mean factor of 18.1 in ωB97M-V, 19.8 in PBE0-D3(BJ) and 86.0 in r²SCAN-D4. As free-energy barriers, in ωB97M-V, 8 differences between them of over 0.2 eV (0.68 on average) were 29% off, and 100% had the right sign. So ωB97M-V missed our pass mark (tenfold, with differences under 50% off and 85% right in sign). No transition metal's rate was checked, nor the slowing at low pressure. These rates aren't in the simulation.", "RhCp(CO)2": {"fastest_at_400_°C": "RhCp(CO)2 → RhCp(CO) + CO", "log10 of a ceiling on the calculated channels' forward rate per second at 200, 300 and 400 °C": {"ωB97M-V": [-5.1, -1.1, 1.8], "PBE0-D3(BJ)": [-8.3, -3.7, -0.5], "r²SCAN-D4": [-9.8, -5.0, -1.6], "ωB97M(2)": [-7.9, -3.4, -0.2], "CCSD(T)": [-7.0, -2.6, 0.5]}}, "HCHO": {"fastest_at_400_°C": "HCHO → CO + H2", "log10 of the calculated channels' forward rate per second at 200, 300 and 400 °C": {"ωB97M-V": [-27.2, -20.6, -16.0], "PBE0-D3(BJ)": [-26.6, -20.1, -15.5], "r²SCAN-D4": [-25.1, -18.9, -14.5], "ωB97M(2)": [-28.1, -21.3, -16.5], "CCSD(T)": [-27.1, -20.5, -15.9]}}}}, "simulated_growth": {"about": "Simulated every 25 °C. Growth is the metal's atoms a nm² in the last cycle, and counts from 0.15. It's unlimited, as in chemical vapour deposition, if it's over 30 or if a dose of the precursor by itself still deposits over a quarter as much after 200 to 1,900 s of it, on the shared steps, which lack any traps or routes that this cycle's add. That deposit may then still be changing, by tenfold or more. What one reactant deposits otherwise is named at about that share, and etching is a net loss of the metal. Such rates assume an endless supply of gas. Self-limited growth needn't be saturated, since the cycle may clear the residues that stop a reactant by itself. A window is where growth is self-limited, the metal's share of the deposit is within 9 at.% of the film's, the precursor doesn't go on depositing with its residues, and no foreign solid is named. One is named only if it's favoured at the end of every dose (in unlimited growth, of the precursor's), among the elements and the incomplete set of compounds, nearly all binary, that were calculated. The face also has to hold over one atom a nm² of each of its foreign elements, even if only in whole ligands, so a solid may be favoured within a window too. Of several, the one that gains most for each of its atoms is named, though another may be more stable. Wherever growth passed those tests as self-limited, up to five cycles were also run with the precursor's dose 100 times as long, and likewise with that of any co-reactant with Al or Zn. The precursor's part of a deposit is its metal, and that co-reactant's is all the rest. Unless that part was then under 4.5 atoms a nm², or under 7.5 times the usual growth, whole runs followed with the dose 10 and 100 times as long, and one that swings gives its mean. A rise from one length to the next is steep if each usual dose's length adds over 0.15 atoms a nm², and over a quarter of the usual growth. Growth doesn't count as self-limited where that part passes 45 atoms a nm² (80 for the precursor on a metal, with a co-reactant of Si or B, or with one of Al or Zn where the precursor alone deposits under 0.15) with or after a steep rise, even if it then levels off. Where the hundredfold dose gave under 45, but over 13.5 and over 22.5 times the usual growth, a dose 1,000 times as long was run too, which counts only if its own rise is steep. All those runs start from the clean face, which a longer dose can poison sooner, so a rise can be missed. The amounts are given up to 400 °C, and not for the further runs. All four functionals put every checked deposition from a halide, a carbonyl or RuO4 too far uphill, by about half of its enthalpy's mean size, so a lack of growth, or etching, may be false even where they agree.", "doubt": "The precursor's carbon has no sink in the model's main runs, so any that stays shuts the face, and limits the growth by assumption. A lack of deposition by the precursor alone, or a window's upper end, is therefore no sign that it's stable. In the other limit, if its carbon can also become graphite with no barrier, which may be too easy, the precursor alone first goes on depositing at 400 °C in rev-vdW-DF2. Only bare C atoms and chains become graphite, so any other fragments can jam the face, and delay that by over 100 K. ", "rev-vdW-DF2": {"outcomes": {"50 °C": "no growth of Rh", "75 to 600 °C": "no growth of Rh, with solid C favoured", "625 to 650 °C": "self-limited growth, with solid C favoured"}, "°C": [100, 150, 200, 250, 300, 350, 400], "Rh in a cycle": [0, 0, 0, 0, 0, 0, 0.0096], "Rh from the precursor alone, with no sink for its carbon": [0.02, 0, 0, 0, 0, 0, 0], "Rh from the precursor alone, if its residues can form solids, and its carbon graphite, with no barrier": [0.02, 0, 0, 0, 0, 0.008, 0.45], "earlier_cycles_that_did_grow_where_the_last_doesn't,_if_ten_or_more": {"150 °C": 28}, "C left in broken ligands by its first dose": [4.9, 9.7, 20, 20, 20, 20, 20], "at_400_°C_where_the_cycles_give_no_growth": {"left_on_each_nm2": {"CCHCHC*": 4.4}, "most_limiting_step": "C2H2* → C2H2(g), in the dose and purge of HCHO. Its barrier on the bare face is 2.86 eV. Made ten times faster both ways, it raises the growth a few cycles later from 0.0096 to 0.036, the most of 23 tried that pile up no residue. Over the last 20 of 200 more cycles the mean growth is 0.036 with that haste, and 0.0096 without."}}, "r²SCAN+rVV10": {"outcomes": {"50 to 75 °C": "no growth of Rh", "100 to 650 °C": "no growth of Rh, with solid C favoured"}, "°C": [100, 150, 200, 250, 300, 350, 400], "Rh in a cycle": [0, 0.036, 0, 0, 0, 0, 0.006], "Rh from the precursor alone, with no sink for its carbon": [0, 0.028, 0, 0, 0, 0, 0], "Rh from the precursor alone, if its residues can form solids, and its carbon graphite, with no barrier": [0, 0.028, 0, 0, 0, 0, 0.37], "still_changing_in_the_last_cycle": "175 °C", "C left in broken ligands by its first dose": [4.1, 7.7, 10, 20, 20, 20, 20], "at_400_°C_where_the_cycles_give_no_growth": {"left_on_each_nm2": {"CCHCHC*": 4.4}, "most_limiting_step": "C2H2* → C2H2(g), in the dose and purge of HCHO. Its barrier on the bare face is 3.15 eV. Made ten times faster both ways, it raises the growth a few cycles later from 0.006 to 0.013, the most of 26 tried that pile up no residue. Over the last 20 of 200 more cycles the mean growth is 0.013 with that haste, and 0.006 without."}}, "optB88-vdW": {"outcomes": {"50 °C": "no growth of Rh", "75 °C": "no growth of Rh, with solid C favoured", "100 °C": "self-limited growth, with solid C favoured", "125 to 550 °C": "no growth of Rh, with solid C favoured", "575 to 650 °C": "self-limited growth, with solid C favoured"}, "°C": [100, 150, 200, 250, 300, 350, 400], "Rh in a cycle": [0.18, 0, 0, 0, 0, 0, 0.026], "Rh from the precursor alone, with no sink for its carbon": [0.024, 0, 0, 0, 0, 0, 0], "Rh from the precursor alone, if its residues can form solids, and its carbon graphite, with no barrier": [0.024, 0, 0, 0, 0, 0.0084, 0.31], "still_changing_in_the_last_cycle": "100 °C", "earlier_cycles_that_did_grow_where_the_last_doesn't,_if_ten_or_more": {"125 °C": 16}, "C left in broken ligands by its first dose": [1.4, 14, 20, 20, 20, 20, 20], "at_75_°C_where_the_cycles_give_no_growth": {"left_on_each_nm2": {"CO*": 12}, "most_limiting_step": "CO* → CO(g), in the dose and purge of HCHO. Its barrier on the bare face is 2.00 eV. Made ten times faster both ways, it raises the growth a few cycles later from 0.0062 to 0.05, the most of 10 tried that pile up no residue. Over the last 20 of 200 more cycles the mean growth is 0.05 with that haste, and 0.0062 without."}}, "RPBE": {"outcomes": {"50 °C": "no growth of Rh", "75 to 400 °C": "no growth of Rh, with solid C favoured", "425 to 650 °C": "self-limited growth, with solid C favoured"}, "°C": [100, 150, 200, 250, 300, 350, 400], "Rh in a cycle": [0, 0, 0, 0, 0, 0.0074, 0.062], "Rh from the precursor alone, with no sink for its carbon": [0.016, 0.0086, 0, 0, 0, 0, 0], "Rh from the precursor alone, if its residues can form solids, and its carbon graphite, with no barrier": [0.016, 0.0086, 0, 0, 0.029, 0.75, 3.8], "still_changing_in_the_last_cycle": "100 °C", "earlier_cycles_that_did_grow_where_the_last_doesn't,_if_ten_or_more": {"100 °C": 32}, "C left in broken ligands by its first dose": [1.0, 8.2, 11, 13, 13, 13, 13], "at_400_°C_where_the_cycles_give_no_growth": {"left_on_each_nm2": {"CCHCHC*": 3.7, "C*": 0.69}, "most_limiting_step": "C2H2* → C2H2(g), in the dose and purge of HCHO. Its barrier on the bare face is 2.10 eV. Made ten times faster both ways, it raises the growth a few cycles later from 0.062 to 0.46, the most of 20 tried that pile up no residue. Over the last 20 of 200 more cycles the mean growth is 0.46 with that haste, and 0.062 without."}}, "rev-vdW-DF2, if every adsorbate crowds every other": {"50 to 75 °C": "no growth of Rh", "100 to 525 °C": "no growth of Rh, with solid C favoured", "550 to 650 °C": "self-limited growth, with solid C favoured"}}, "one_simulated_cycle": {"about": "Cycle 3 of rev-vdW-DF2's simulation at 625 °C, on each nm². Only the largest amounts are given.", "doses": [{"dose": "RhCp(CO)2", "gases_given_off_less_taken_up": {"CO(g)": 0.4, "C2H2(g)": 0.28, "RhCp(CO)2(g)": -0.2, "H2(g)": 0.033}, "left_after_its_purge": {"CCHCHC*": 3.9, "C2*": 0.71, "C*": 0.12}}, {"dose": "HCHO", "gases_given_off_less_taken_up": {"HCHO(g)": -1500000, "H2(g)": 1500000, "CO(g)": 1500000, "CO2(g)": 13, "C2H2(g)": 6.8, "H2O(g)": 0.45, "CH4(g)": 0.041}, "left_after_its_purge": {"CCHCHC*": 3.7, "C2*": 0.79, "C*": 0.26}}]}, "simulated_window_up_to_400_°C": {"rev-vdW-DF2": "none", "r²SCAN+rVV10": "none", "optB88-vdW": "none", "RPBE": "none", "agreement": "No functional has one.", "rev-vdW-DF2, if every adsorbate crowds every other": "none", "self-limited growth, without the window's other conditions": {"rev-vdW-DF2": "none", "r²SCAN+rVV10": "none", "optB88-vdW": "100 °C", "RPBE": "none"}}}